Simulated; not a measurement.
{"formula": "HfTiO4", "space_group": "P2/c", "property": "point defect", "of": {"defect": "Dy on Hf's site"}, "method": {"name": "r²SCAN supercell at one k-point, searched from several starting structures in PBEsol, relaxed in VASP, given its energies by single points in our DFT code, corrected for its size, and set against HSE06's band edges, with the 4f electrons of Dy held in the core, as many as Dy³⁺ has", "program": "VASP 6.6.1 for the supercells' structures, with our DFT code for their energies, our DFT code for the band edges and the permittivity, and pydefect 0.10.1 for the correction", "known_error": "This sort of defect wasn't checked systematically, but donors' levels deeper than 0.1 eV were 0.4 eV from measured ones on average, and anion vacancies' 0.6 eV; any level at which the 4f shell of Dy gains or loses an electron is missing, and so is any charge that needs one, and localised holes were up to 0.8 eV too deep; formation energies were 0.5 eV off for Schottky and Frenkel pairs, nearly all in halides, and a like calculation of neutral oxygen vacancies was 0.8 eV off. All those tests but the oxygen vacancies' had VASP's energies for the supercells, and not our DFT code's. The cells weren't relaxed again in our DFT code, which would usually change the energies only slightly. A capture's relaxation and emission peak are more sensitive to that."}, "notes": ["Charges from +3 to −1 were calculated, in a supercell of 96 atoms whose images lie 10.3 Å apart. There, at one mean-value k-point, away from Γ, VASP relaxed 14 defect structures with PBEsol, and then, with r²SCAN, the best at each charge that the defect held. A relaxation stops, often at its first step in the second functional, once it is predicted to gain under 4 meV more in the first or 8 meV in the second, and that gain is counted. One that runs out of steps may have up to 50 meV left. The size correction (after Kumagai and Oba) uses a static permittivity of 19 to 44 by axis.", "The 4f electrons of Dy are held in the core, so any band edge, level or trapping that they would bring is left out.", "Its structure at a charge of +1 isn't described here, and may differ by bonds that are broken or made. Only the nearest neighbours are listed, so longer bonds may be left out. In such a compound of Ti, HSE06's gap may be too wide as well as too narrow, and the levels' depths err with it. The edges' error also passes into the formation energies of charged states, and of those with a shallow or localised carrier.", "The remaining notes are on the crystal's structure and ground state.", "In a wide-gap oxide of Ti, V, Nb, Ta, Mo or W, the gap in r²SCAN is typically 0 to 15% below the measured edge of absorption, by our tests."], "caution": "Some of these results are doubtful; see the notes after them.", "values": {"host_band_gap_eV": 4.83, "stable_charges": null, "transition_levels": [{"charges": "+2/+1", "above_valence_band_eV": null, "below_conduction_band_eV": null}, {"charges": "+1/0", "above_valence_band_eV": null, "below_conduction_band_eV": null}, {"charges": "0/-1", "above_valence_band_eV": null, "below_conduction_band_eV": null}], "formation_energy_with_fermi_level_at_valence_band_top_eV": {"+2": null, "+1": null, "0": 1.83, "-1": 2.44}, "formation_energy_with_fermi_level_in_mid_gap_eV": 0.02, "growth_for_these_energies": {"favours_the_defect": "most", "chemical_potentials_from_elements_at_0_K_eV": {"Dy": -8.61, "Hf": -9.21}, "in_equilibrium_with": ["the phases into which the crystal would decompose, in its place", "O₂ gas at 1000 K and 1 bar", "solid HfO₂ from the Materials Project", "solid TiO₂ from the Materials Project", "solid Dy₂Ti₂O₇ from the Materials Project"]}, "unpaired_electrons_outside_4f_shells": {"+2": null, "+1": 0, "0": 1, "-1": 0}, "capture_of_a_carrier": {"charge_before": 0, "captures": "electron", "zero_phonon_line_eV": 4.22, "relaxation_energy_eV": 0.97, "mean_phonon_energy_meV": 58, "huang_rhys_factor": 16.7, "classical_barrier_to_nonradiative_capture_eV": 2.71, "emission_peak_if_radiative_eV": 3.25, "emission_width_at_300_K_eV": 0.62}}, "structure": {"cell": {"a": 4.884, "b": 5.163, "c": 5.021, "beta": 97}, "sites": [["Hf", "2e", 0, 0.2369, 0.25], ["Ti", "2f", 0.5, 0.6971, 0.25], ["O", "4g", 0.2377, 0.0764, 0.5902], ["O", "4g", 0.2544, 0.4355, 0.9944]], "relaxed_in": "r²SCAN", "starting_structure": "a calculated one from the Alexandria database"}, "ground_state": {"method": "r²SCAN", "program": "our DFT code", "energy_above_hull_meV_per_atom": 17, "magnetic_order": "none"}, "notes_on_the_results": {"notes": ["Aligned by the mean electrostatic potential, HSE06's valence-band top lies 0.69 eV below r²SCAN's, and its conduction-band bottom 0.63 eV above r²SCAN's, whose gap is 3.51 eV with the supercell's settings. These values leave out spin–orbit coupling, which hardly changes the ground state's gap. Unless it is said below, a deep level stays put while those edges move, so its depth changes by that edge's shift.", "The formation energies and levels are from single points in our DFT code with r²SCAN, at the same k-point, on the structures that VASP relaxed: the perfect cell's and the defect's at charges of +2, +1 and −1, and also as the trapped hole distorts it. The elements' energies are our DFT code's too, as the chemical potentials are. The structures, the spins, the orbitals that decide which states count and the relaxation that follows a capture are VASP's. So are r²SCAN's own gap and band edges above, and the energy by which the perfect crystal traps a carrier, which therefore compares only roughly with the energies here. Our DFT code holds the 4f electrons of Dy in the core too, with an f projector that was set by agreement with VASP.", "At the level (0/−1) the hole is localised on a single O (one with 1 Dy, 1 Hf and 1 Ti neighbours). Its energy is taken from the orbital that it empties, in the distorted cell with that orbital filled, since r²SCAN would spread it out, and moves with the valence-band top from r²SCAN to HSE06.", "At a charge of −1, it has 8 O at 2.25 to 2.44 Å, where Hf had 8 O at 2.11 to 2.35 Å. At a charge of +2, with one unpaired electron and 84% of the atoms' spin on two O, it has 8 O at 2.15 to 2.35 Å, where Hf had 8 O at 2.11 to 2.35 Å, and lies 0.4 Å off the site, and two O have formed a bond of 1.36 Å. At a charge of 0 the defect has the localised hole. 63% of its orbital is on one O, with 8% on another O nearby. The first O's bond to Ti, of 1.82 Å, lengthens by 0.16 Å, its bond to Hf, of 2.15 Å, lengthens by 0.07 Å, and its bond to Dy, of 2.25 Å, lengthens by 0.06 Å.", "These energies put the crystal 17 meV per atom above its competing phases of other formulas, which is within the functional's error, so it is taken as level with them, which narrows the chemical potentials' range or fixes them.", "At a charge of 0 the defect can capture an electron from the conduction-band bottom, which frees 4.22 eV. The atoms then move, by 2.3 amu^½ Å in mass-weighted distance, and give 0.97 eV to phonons, so the emission peaks at 3.25 eV. Of that relaxation, 0.26 eV is the correction for the cell's size, mostly for the ions' polarisation beyond it. The motion and its forces are only those within the cell. By the forces that set off that motion, the phonons' mean energy is 58 meV, and so the Huang–Rhys factor is 17. That makes the band 0.56 eV wide at half its height in the cold, and 0.62 eV at 300 K. The two states' parabolas cross 2.7 eV up, which is the classical barrier to capture without light. Any error in HSE06's gap passes into these energies. Stiff modes rule the phonons' mean energy, so the Huang–Rhys factor is a lower bound. This isn't the light of a transition within Dy's own d or f shells, which wasn't calculated. The electron is taken from its band's edge, though by this method it first traps itself in this crystal, by 0.55 eV, which would lower the zero-phonon line by as much. In our tests in GaN, this method's emission peaks were 0.15 to 0.9 eV too low.", "The closed shell at a charge of +1 came out unstable beside a stable open one, from whose structure it wasn't started. So a lower form or spin of it may have been missed, and its energy and levels aren't settled. By this method a hole also traps itself in the perfect crystal, by 0.46 eV, so no more than the rest of its depth binds it to the defect.", "These numbers aren't settled, and are only for information. With the Fermi level at the valence-band top, the formation energy came out at 1.87 eV at a charge of +1.", "O₂ is taken as no richer than at 1000 K and 1 bar, and all else is at 0 K. With the Fermi level less than 2.39 eV below the conduction-band bottom its energy is below zero, so it would form until it had pushed the Fermi level back.", "With two or more holes, this defect may have a lower structure than the search found, since two O atoms can then bond, and not every pair was tried. So the values that this is likeliest to change aren't given, and the others are for the structures that were found."]}, "run_times": {"this_property": ["Our DFT code, r²SCAN single point, 2 runs: 10 s (12 atoms, 90 k-points) and 70 s (96 atoms, 1 k-point) on 4 vCPUs.", "Our DFT code, r²SCAN single point, 4 runs (96 atoms, 1 k-point, charged cell): from 27 s to 52 s (spin-polarised) on 16 vCPUs (Intel Xeon), summing to 2.4 min.", "Our DFT code, HSE06 single point with band energies (12 atoms, 40 k-points, bands at 5 k-points): 46 s on 16 vCPUs (AMD EPYC).", "Our DFT code, r²SCAN single point with band energies, 2 runs (12 atoms, 160 k-points): 12 s (bands at 4 k-points) and 32 s (bands at 18 k-points) on 4 vCPUs.", "Our DFT code, r²SCAN DFPT Γ-point phonons, permittivity and Born charges with their ground state (12 atoms, 90 k-points, further k-points of its own for the field's response): 23 s on 16 vCPUs (AMD EPYC).", "pydefect, finite-size charge corrections, 23 runs: 2 to 5 s each on 4 vCPUs, summing to 65 s.", "Its runs, timed or not, include those on the perfect crystal, and any on an element, but not those behind its hull of competing phases."]}}